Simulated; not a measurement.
{"formula": "ZrTe", "space_group": "P-6m2", "property": "pair of antisites", "of": {"defect": "Te and Zr on each other's sites", "charge": 0}, "method": {"name": "r²SCAN supercell, relaxed in a fixed cell", "program": "dft", "known_error": "It wasn't checked against measurement; in seven tests a larger cell changed it by up to 0.34 eV, and may change it by more where the two atoms aren't neighbours or leave their sites."}, "notes": ["Two nearby atoms of unlike elements, from among Te and Zr, were exchanged in a supercell of 54 atoms that repeats every 11.4 Å, and all atoms were relaxed in the fixed cell.", "The values leave out spin–orbit coupling."], "caution": "The crystal's structure or ground state is in some doubt; see the notes after the results.", "structure": {"cell": {"a": 3.806, "c": 3.869}, "sites": [["Zr", "1a", 0, 0, 0], ["Te", "1d", "1/3", "2/3", 0.5]], "relaxed_in": "r²SCAN", "starting_structure": "a measured one from the Crystallography Open Database"}, "values": {"energy_to_exchange_two_nearby_atoms_eV": 5.07}, "ground_state": {"method": "r²SCAN", "program": "dft", "energy_above_hull_meV_per_atom": 0, "magnetic_order": "none"}, "notes_on_the_results": {"notes": ["The pair is Te–Zr (2.93 Å), whose exchange takes 5.07 eV.", "The mean distance to the atoms that were nearest to each site goes from 2.93 to 3.00 Å with Zr on Te's site and from 2.93 to 3.37 Å with Te on Zr's site. The distances that shorten by 0.4 Å or more, to under 3.6 Å, are 2 Te–Zr from 3.81 to 2.89 Å, 3 Te–Zr from 3.83 to 3.06 Å and 1 Zr–Zr from 4.80 to 3.53 Å. Besides, 1 Te and 1 Zr move by 1.3 to 1.4 Å.", "It has a moment of 2.36 μB.", "A learned potential (PET-OMat) gave DFT its first guess, and found no other low minimum by pushing the atoms around this pair, leaving aside any in which it goes back.", "The remaining notes are on the crystal's structure and ground state.", "The ground state's bands, in r²SCAN, touch or overlap only slightly, and that functional can close a real gap."]}, "run_times": {"this_property": ["The learned potential PET-OMat, relaxations of a supercell with an antisite pair (54 atoms, 1 defect position): 26 s on 16 vCPUs (AMD EPYC).", "r²SCAN relaxation in a fixed cell, 3 runs (54 atoms, 3×3×3 k-mesh): from 6.7 min (4 steps) to 23 min (spin-polarised, 6 steps) on 16 vCPUs (AMD EPYC), summing to 38 min.", "r²SCAN single point (54 atoms, 3×3×3 k-mesh, spin-polarised): 5.7 min on 16 vCPUs (AMD EPYC).", "r²SCAN single point, 2 runs (2 atoms): 2 s (9×9×9 k-mesh) and 4 s (15×15×15 k-mesh) on 4 vCPUs (AMD EPYC).", "r²SCAN single point (54 atoms, 5×5×5 k-mesh, spin-polarised): 22 min on 32 vCPUs (Intel Xeon).", "Together these used 24 vCPU-hours.", "Its runs, timed or not, include those on the perfect crystal."]}}